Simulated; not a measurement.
{"series": "Core levels after a step on bare Ni(111): HY dissociates at a bond to H", "what_changes": "the molecule HY", "about": "These values are gathered from the members' own records, and the series may have further members that aren't given here. A pair of members is compared in the methods that have both. The methods disagree on it if two put it in opposite orders, each by more than any stated margin, and it's otherwise too close to tell if one is within that margin. Signs are counted likewise. A percentage is null where the mean size is within the margin. Agreement between methods doesn't show that they're right.", "quantities": [{"quantity": "shift from the substrate's own line, of a surface atom that the species has changed, in eV", "methods_and_checks": ["Plane-wave PAW DFT in VASP 6.6.1, as the difference of total energies with and without a core hole, corrected on a surface for the hole's periodic images. Each functional takes the same structure, which r²SCAN+rVV10 in our DFT code relaxed, mostly from a learned potential's proposal. Each element's binding energies are tied to one measured line, so the functionals' agreement on their size shows little, and it's their changes between members that test them. The runs have a frozen core, and on our test molecules r²SCAN's 2p shifts of Al, Si, P and S were on average 6 to 7% larger than all-electron PySCF's, by up to 0.6 eV, and some metals' were off by as large a share or more. A small shift whose initial- and final-state parts nearly cancel can be off by a larger one. A member with unlike atoms of an element gives the sort that its note names. Unless the quantity names an element, that atom can be of another element from one member to the next, as the one that binds comes first. Outside metals each face has its own zero, its vacuum level, so a change of binding energy between faces includes that of their potentials, and spectra wouldn't show it as it stands. Members can differ in their site and coverage, and their own records have the known errors."], "members": [{"member": "H₂", "note": "2p3/2 of surface Ni bonded to 2 H and 9 Ni; its own record has a doubt", "r²SCAN": -0.06, "RPBE": -0.04, "PBEsol": -0.05}, {"member": "NH₃", "note": "2p3/2 of surface Ni bonded to 9 Ni, and to N of the species; its own record has a doubt", "r²SCAN": 0.18, "RPBE": 0.17, "PBEsol": 0.17}, {"member": "N₂H₄", "note": "2p3/2 of surface Ni bonded to 9 Ni, and to N of the species; its own record has a doubt", "r²SCAN": 0.03, "RPBE": -0.03, "PBEsol": -0.03}], "agreement": {"margin": 0.1, "all methods": {"on_each_member's_sign": {"agree": 1, "disagree": 0, "too_close_to_tell": 2}, "on_each_pair's_order": {"agree": 2, "disagree": 0, "too_close_to_tell": 1}}, "RPBE against r²SCAN": {"on_each_member's_sign": {"agree": 1, "disagree": 0, "too_close_to_tell": 2}, "on_each_pair's_order": {"agree": 2, "disagree": 0, "too_close_to_tell": 1}, "mean_difference": -0.0167, "mean_absolute_difference_as_percent_of_the_mean_size": null, "mean_absolute_difference_in_changes_between_members_as_percent_of_their_mean_size": 33.3}, "PBEsol against r²SCAN": {"on_each_member's_sign": {"agree": 1, "disagree": 0, "too_close_to_tell": 2}, "on_each_pair's_order": {"agree": 2, "disagree": 0, "too_close_to_tell": 1}, "mean_difference": -0.02, "mean_absolute_difference_as_percent_of_the_mean_size": null, "mean_absolute_difference_in_changes_between_members_as_percent_of_their_mean_size": 29.2}}}, {"quantity": "N 1s binding energy from the Fermi level, in eV", "methods_and_checks": ["Plane-wave PAW DFT in VASP 6.6.1, as the difference of total energies with and without a core hole, corrected on a surface for the hole's periodic images. Each functional takes the same structure, which r²SCAN+rVV10 in our DFT code relaxed, mostly from a learned potential's proposal. Each element's binding energies are tied to one measured line, so the functionals' agreement on their size shows little, and it's their changes between members that test them. The runs have a frozen core, and on our test molecules r²SCAN's 2p shifts of Al, Si, P and S were on average 6 to 7% larger than all-electron PySCF's, by up to 0.6 eV, and some metals' were off by as large a share or more. A small shift whose initial- and final-state parts nearly cancel can be off by a larger one. A member with unlike atoms of an element gives the sort that its note names. Unless the quantity names an element, that atom can be of another element from one member to the next, as the one that binds comes first. Outside metals each face has its own zero, its vacuum level, so a change of binding energy between faces includes that of their potentials, and spectra wouldn't show it as it stands. Members can differ in their site and coverage, and their own records have the known errors."], "members": [{"member": "NH₃", "note": "1s of N in NH2, bonded to 2 H, and to 2 Ni of the surface", "r²SCAN": 397.73, "RPBE": 397.79, "PBEsol": 397.87}, {"member": "N₂H₄", "note": "1s of N in H3N2, bonded to H and N, and to 2 Ni of the surface", "r²SCAN": 398.92, "RPBE": 398.96, "PBEsol": 399.08}], "agreement": {"margin": 0.1, "all methods": {"on_each_member's_sign": {"agree": 2, "disagree": 0}, "on_each_pair's_order": {"agree": 1, "disagree": 0}}, "RPBE against r²SCAN": {"on_each_member's_sign": {"agree": 2, "disagree": 0}, "on_each_pair's_order": {"agree": 1, "disagree": 0}, "mean_difference": 0.05, "mean_absolute_difference_as_percent_of_the_mean_size": 0.0, "mean_absolute_difference_in_changes_between_members_as_percent_of_their_mean_size": 1.7}, "PBEsol against r²SCAN": {"on_each_member's_sign": {"agree": 2, "disagree": 0}, "on_each_pair's_order": {"agree": 1, "disagree": 0}, "mean_difference": 0.15, "mean_absolute_difference_as_percent_of_the_mean_size": 0.0, "mean_absolute_difference_in_changes_between_members_as_percent_of_their_mean_size": 1.7}}}]}